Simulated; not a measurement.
{"formula": "Ca2CuAu4Ge3", "space_group": "P-4m2", "property": "plasma frequency and Fermi velocity", "method": {"name": "r²SCAN", "program": "The DFT code and BoltzTraP2 26.3.1", "known_error": "In our tests on 28 metals, its plasma frequencies missed the measured ones by 13% in the median and were mostly too high, most of all in the magnets Fe and FeSn, at 1.7 and 2.6 times the measured."}, "notes": ["BoltzTraP2 interpolated the bands from 252 irreducible k-points. The sums over the Fermi surface are at 300 K, without spin–orbit coupling. The plasma frequency is Drude's, unscreened. All electrons are taken to have one mean free path λ, which isn't calculated. Correlations that make electrons heavier are left out."], "values": {"plasma_frequency_eV": 4.76, "rms_fermi_velocity_1e5_m_per_s": 7.3, "resistivity_times_mean_free_path_1e-16_ohm_m2": 16.5, "lowest_plasma_frequency_eV": 4.04, "highest_plasma_frequency_eV": 5.09, "resistivity_times_mean_free_path_along_best_axis_1e-16_ohm_m2": 14.3, "resistivity_times_mean_free_path_along_worst_axis_1e-16_ohm_m2": 24.1}, "structure": {"cell": {"a": 4.386, "c": 10.418}, "sites": [["Ca", "2g", 0, 0.5, 0.2488], ["Cu", "1a", 0, 0, 0], ["Au", "1c", 0.5, 0.5, 0.5], ["Au", "1d", 0, 0, 0.5], ["Au", "2g", 0, 0.5, 0.8742], ["Ge", "1b", 0.5, 0.5, 0], ["Ge", "2g", 0, 0.5, 0.6366]], "relaxed_in": "r²SCAN", "starting_structure": "a calculated one from the Alexandria database"}, "ground_state": {"method": "r²SCAN", "program": "dft", "energy_above_hull_meV_per_atom": 54, "magnetic_order": "none"}, "notes_on_the_results": {"notes": ["The plasma frequency is 5.09 eV in the ab plane and 4.04 along c, with a root mean square of 4.76. On their own k-mesh, these sums have 0.33 states per eV and atom at the Fermi level.", "The resistivity times λ is 14.3 × 10⁻¹⁶ Ω m² in the ab plane and 24.1 along c, with a harmonic mean of 16.5."]}, "run_times": {"this_property": ["r²SCAN single point with band energies (10 atoms, 256 k-points, bands at 50 k-points): 35 s on 4 vCPUs (AMD EPYC).", "r²SCAN single point with band energies, 4 runs (10 atoms, 256 k-points): from 13 s (bands at 115 k-points) to 39 s (bands at 320 k-points) on 16 vCPUs (AMD EPYC), summing to 2.0 min.", "BoltzTraP2, band interpolation and Boltzmann transport, 3 runs (10 atoms, 7 bands): from 6 s (50 irreducible k-points) to 9 s (252 irreducible k-points) on 4 vCPUs (AMD EPYC), summing to 23 s.", "Together these used 36 vCPU-minutes."]}}